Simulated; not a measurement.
{"formula": "Pb3O4", "space_group": "P4_2/mbc", "property": "surface energy and band edges", "of": {"face": "(2 1 0)", "terminations": ["Pb, with O at 0.65 Å, PbO (out of PbO2) at 0.82 Å, 2 O at 1.42 Å, Pb at 1.59 Å, Pb at 1.92 Å, Pb2O2 (out of Pb2O4) at 2.07 Å, Pb at 2.28 Å, 2 O at 2.78 Å, 2 O (out of PbO2) at 3.39 Å and O at 3.54 Å beneath it as cut", "Pb (out of PbO2), with Pb at 0.76 Å, 2 O (out of Pb2O4) at 1.21 Å, O (out of PbO2) at 2.56 Å, O at 3.04 Å, Pb at 3.15 Å, 2 Pb at 3.25 Å and O at 3.47 Å beneath it as cut"]}, "method": {"name": "r²SCAN on a slab", "program": "dft"}, "notes": ["The cut isn't flat, but goes round some atoms.", "The cut breaks 6.1 Pb–O (2.33 Å) bonds per nm², for the two new faces together.", "The slab's two sides differ, so its energy and stress are their means, and any pair of numbers is in the order of the terminations.", "The slab is bare and stoichiometric. A learned potential (PET-OMat) chose its cut and starting positions, from which r²SCAN relaxed it, with its middle held.", "The values leave out spin–orbit coupling.", "The remaining notes are on the crystal's structure and ground state.", "The gap in r²SCAN is typically 20 to 30% too narrow, by our tests."], "caution": "Some of these results are doubtful; see the notes after them.", "structure": {"cell": {"a": 8.903, "c": 6.629}, "sites": [["Pb", "4d", 0, 0.5, 0.25], ["Pb", "8h", 0.1453, 0.1641, 0], ["O", "8g", 0.329, 0.829, 0.25], ["O", "8h", 0.0946, 0.6341, 0]], "relaxed_in": "r²SCAN", "starting_structure": "a measured one from the Crystallography Open Database", "slab": {"atoms": 84, "thickness_A": 11.9, "surface_cell": {"a": 6.63, "b": 19.9, "gamma": 90.0}}}, "values": {"mean_surface_energy_J_per_m2": null, "ionisation_energy_eV": null, "electron_affinity_eV": null}, "ground_state": {"method": "r²SCAN", "program": "dft", "energy_above_hull_meV_per_atom": 0, "magnetic_order": "none"}, "notes_on_the_results": {"notes": ["More than 3.5 Å below the face, neighbouring atoms move 0.5 Å against each other as the slab relaxes, so it may no longer be a piece of this crystal. So its figures are unreliable, and none is given as a value.", "The remaining notes are on the crystal's structure and ground state.", "The crystal's relaxation began in space group Pbam with 28 atoms in the primitive cell, and ended within 0.03 Å of the higher symmetry of space group P4_2/mbc."], "on_the_method": {"known_error": "None applies, since it gives no value."}}, "run_times": {"this_property": ["The learned potential PET-OMat, first guess at the structure, which DFT may not use (28 atoms): 8 s on 4 vCPUs (Intel Xeon).", "The learned potential PET-OMat, screening and relaxations of candidate slabs, 3 runs (at most 128 atoms): from 1.8 min (1 face) to 12 min (12 faces) on 16 vCPUs, summing to 19 min.", "r²SCAN relaxation in a fixed cell, 5 runs (cell with vacuum): from 3.1 min (56 atoms, 6 k-points, 5 steps) to 8.8 min (84 atoms, 6 k-points, 7 steps) on 16 vCPUs, summing to 28 min.", "r²SCAN single point, 6 runs (cell with vacuum): from 53 s (56 atoms, 8 k-points) to 73 min (140 atoms, 8 k-points) on 16 vCPUs (AMD EPYC), summing to 85 min.", "r²SCAN single point, 5 runs: from 18 s (28 atoms, 32 k-points) to 2.1 min (56 atoms, 4 k-points, cell with vacuum) on 4 vCPUs (AMD EPYC), summing to 4.3 min.", "r²SCAN single point with band energies, 2 runs (84 atoms, cell with vacuum): 5.0 min (8 k-points, bands at 14 k-points) and 11 min (12 k-points, bands at 16 k-points) on 16 vCPUs (AMD EPYC).", "r²SCAN single point with band energies (28 atoms, 16 k-points, bands at 1 k-point): 15 s on 4 vCPUs (AMD EPYC).", "HSE06 single point, 3 runs: from 4.7 min (28 atoms, 16 k-points) to 38 min (56 atoms, 2 k-points, cell with vacuum) on 16 vCPUs, summing to 62 min.", "Together these used 56 vCPU-hours.", "These runs were for 3 cuts of its faces together."]}}